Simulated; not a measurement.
{"formula": "C16H20AuN4NaO4S6", "space_group": "P-1", "property": "orbital make-up of the electronic states", "method": {"name": "r²SCAN+rVV10, with Löwdin's projections of the states", "program": "our DFT code", "known_error": "In our tests on 61 crystals, our DFT code and VASP agreed within 0.05 eV on a centre and 1 point on a share nine times in ten, but another choice of orbitals often changes a share by 10 to 60% of itself, and typically moves a centre by 0.1 eV, or by 0.3 for an early metal's d and 0.7 for a metal's p."}, "notes": ["Our DFT code projects the states on free atoms' orbitals, made orthogonal by Löwdin's method, and our own script averages over energy, so counts and shares are approximate.", "A shell's centre is the mean energy of the middle 80% of its filled states, over all its element's atoms, and its marks are the means around their 10% and 90% points. Its count includes its share of the bonds, so a formally empty shell has one too.", "What a shell has below the lowest energy that is counted, as in the 2s bands of N, O and F, is left out, so its count can be short.", "Energies are from the valence-band top, and states are counted down to −12 eV. A shell may have gaps between its marks, so its centre is a mean and needn't be a level. Weight in a distant band can pull a mark far out, and the centre too.", "The shares of the highest filled and the lowest empty state are means over any states that are degenerate with them. Those within 0.3 eV can differ, since a flatter band nearby can outweigh that state.", "The rest of the states lies in shells that aren't named, such as most elements' outer s, or in no orbital, as between the atoms. Most metals' empty p shells aren't projected on, so their neighbours' counts and shares take in part of that weight.", "These states are calculated without spin–orbit coupling, which would split Au 5d.", "The remaining notes are on the crystal's structure and ground state.", "In our tests on compounds of Rh, Ir, Pd, Pt or Au with oxygen or a halogen, the gap in r²SCAN+rVV10 was typically 30 to 50% narrower than HSE06's, which may itself be too wide."], "structure": {"cell": {"a": 7.26, "b": 9.083, "c": 9.941, "alpha": 64.23, "beta": 77.7, "gamma": 87.15}, "sites": [["Na", "1a", 0, 0, 0], ["Au", "1b", 0, 0, 0.5], ["C", "2i", 0.0169, 0.5554, 0.3088], ["C", "2i", 0.053, 0.3911, 0.3673], ["C", "2i", 0.163, 0.669, 0.2762], ["C", "2i", 0.2003, 0.3524, -0.0014], ["C", "2i", 0.2348, 0.3365, 0.3989], ["C", "2i", 0.3249, 0.7914, 0.8897], ["C", "2i", 0.3456, 0.6144, 0.3064], ["C", "2i", 0.3794, 0.4466, 0.3698], ["O", "2i", 0.1993, 0.2135, 0.9678], ["O", "2i", 0.2647, 0.9548, 0.845], ["N", "2i", 0.1554, 0.833, 0.213], ["N", "2i", 0.4709, 0.7389, 0.2652], ["H", "2i", 0.1214, 0.4028, 0.711], ["H", "2i", 0.1075, 0.3217, 0.1099], ["H", "2i", 0.1486, 0.4597, 0.9122], ["H", "2i", 0.2043, 0.7041, 0.931], ["H", "2i", 0.2613, 1.0039, 0.7369], ["H", "2i", 0.3011, 0.2299, 0.8798], ["H", "2i", 0.342, 0.3837, 0.0032], ["H", "2i", 0.3989, 0.7636, 0.982], ["H", "2i", 0.4221, 0.779, 0.7952], ["H", "2i", 0.5157, 0.4045, 0.3954], ["S", "2i", 0.1299, 0.7467, 0.5996], ["S", "2i", 0.2829, 0.1283, 0.4722], ["S", "2i", 0.3613, 0.9072, 0.1967]], "relaxed_in": "r²SCAN+rVV10", "starting_structure": "a measured one from the Crystallography Open Database"}, "values": {"filled_shells": {"Au 5d": {"electrons_per_atom": 9.1, "centre_eV": -4.94, "lower_mark_eV": -7.0, "upper_mark_eV": -3.1}, "C 2p": {"electrons_per_atom": 2.7, "centre_eV": -5.75, "lower_mark_eV": -9.7, "upper_mark_eV": -2.0}, "O 2p": {"electrons_per_atom": 4.5, "centre_eV": -4.54, "lower_mark_eV": -8.2, "upper_mark_eV": -1.9}, "N 2p": {"electrons_per_atom": 3.6, "centre_eV": -4.51, "lower_mark_eV": -9.2, "upper_mark_eV": -2.2}, "H 1s": {"electrons_per_atom": 0.6, "centre_eV": -5.76, "lower_mark_eV": -8.6, "upper_mark_eV": -2.5}, "S 3p": {"electrons_per_atom": 3.9, "centre_eV": -3.53, "lower_mark_eV": -7.6, "upper_mark_eV": -0.6}}, "shares_within_0.3_eV_of_the_valence_band_top_percent": {"S 3p": 66, "C 2p": 22, "Au 5d": 5, "N 2p": 4, "O 2p": 1, "the rest": 1}, "shares_within_0.3_eV_of_the_conduction_band_bottom_percent": {"S 3p": 45, "C 2p": 18, "N 2p": 18, "Au 5d": 12, "the rest": 7}, "shares_of_the_highest_filled_state_percent": {"S 3p": 67, "C 2p": 22, "Au 5d": 5, "N 2p": 3, "the rest": 1}, "shares_of_the_lowest_empty_state_percent": {"N 2p": 36, "C 2p": 36, "S 3p": 23, "the rest": 5}}, "ground_state": {"method": "r²SCAN+rVV10", "program": "our DFT code", "energy_above_hull_meV_per_atom": 215, "magnetic_order": "none"}, "run_times": {"this_property": ["Our DFT code, r²SCAN+rVV10 single point with density of states (52 atoms, 36 k-points, 392-point k-mesh for the density of states): 2.0 min on 16 vCPUs (AMD EPYC)."]}}